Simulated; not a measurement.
{"material": "amorphous SiO₂/largely crystalline HfO₂ with an oxide layer of Ra, at 3.6×10¹⁴ cations/cm²", "family": "thinner and thicker dipole layers between amorphous silica and largely crystalline hafnia", "design": {"dopant": "Ra", "codopant": null, "share": 50, "cations": 4}, "added_cations_1e14_per_cm2": {"Ra": 3.63}, "method": "Learned potentials made this structure. NEP89 quenched the two films, and PET-MAD relaxed them, and then, with every mass set to 25 u, melted the middle of the stack at 5000 K, held it at 3200 K for 4.5 ps, cooled it to 1400 K in 9 ps and then to 100 K, and relaxed it. r²SCAN at 500 eV (PAW, Γ point, dipole correction) then relaxed it for up to 12 steps, towards 0.12 eV/Å. Atoms tagged 0 stayed where the potentials put them, and those tagged 2 moved as one body. The undoped stacks' and crystalline oxides' values were calculated beforehand in the DFT code, with the same PAW files. A threshold shift is the vacuum step of a blank, which is the same stack with a layer of HfO₂, less this stack's. The blank's layer has as many cations as this one. What HSE06 adds to the blank is taken from a blank with eight. No cell was tested for whether bonds still join the silica to the hafnia.", "check_against_measurements": "At this dose the method failed its check. With La, Al and Y, mean shifts from the blank were 0.165 V off, where predicting no shift gives 0.166, though the three came out in the measured order. From the stack with no layer, which wasn't the check's zero, they were 0.05 V off. The measured values were interpolated or scaled from other doses, and the other elements and quantities are unchecked at this one. No measured shift was compared for Ra.", "limits": "There is no silicon channel, gate metal or fixed charge, and the layer was put at the interface by hand. The potentials have no explicit long-range electrostatics. PET-MAD's energies favour large dipoles more than r²SCAN's do, so it probably exaggerates differences between layers. The slab's free faces can set its gap. The melt's height is fixed by an assumed volume for each oxide, which the added thickness mostly repeats.", "note": "This is one small glass. Its step scatters from glass to glass by 0.6 to 1.2 V, depending on the layer, so only the mean of many is a prediction. A state's shares are as the DFT code divides it among the atoms, and another division would give other shares.", "zero_of_the_shifts": "The blank only adds HfO₂ to HfO₂, which should shift nothing, yet its vacuum step lies 0.21 ± 0.05 V from that of the stack with no layer, for an unknown cause. So the zero of these shifts is unsure by about that much, and those from the blank were mostly more negative than the measured ones.", "threshold_shift_of_all_cells_V": {"mean": -0.875, "standard_error": 0.082, "cells": 128, "mean_from_the_stack_with_no_layer": -0.662}, "r2SCAN": {"vacuum_step_hafnia_less_silica_eV": 0.548, "slab_gap_eV": 2.951, "highest_filled_state_shares": {"O": 0.95, "Si": 0.0, "Hf": 0.05, "Ra": 0.01}, "lowest_empty_state_shares": {"O": 0.66, "Si": 0.14, "Hf": 0.02, "Ra": 0.19}, "threshold_shift_V": -1.608, "largest_force_left_eV_per_angstrom": 0.11, "dopants": {"Ra": {"effective_coordination_number": 4.57, "oxygen_bond_angstrom": 2.71, "share_of_its_oxygens_on_Si": 0.53, "share_of_its_oxygens_on_Hf": 0.59}}, "Si_O_Si_bridges": 44, "oxygens_on_one_Si": 8, "O_O_bonds": 0}, "structure_from_the_learned_potentials": {"cell_angstrom": [10.5, 10.5, 29.0], "elements": "O O Si O O O O Si Si O O Si O O O Si O O Si Si Si O O Si O O O Si O O Si Si O O O O O Si Si O O O Si Si O O Si O O Si O O O O O O O O O Si O Si Si O O O O Si Si O O Si Hf O O O Hf Hf O O O Hf O Hf O Hf Hf O O Hf Hf O O O O Hf O O O O Hf Hf O Hf Hf O O O O O O O O O Hf Hf Hf Hf O O O O O Hf O O Hf O O O O Hf O O O Hf Hf O O O Hf O O O O Ra O Ra Ra O O Ra", "tags": "10001011101011000110110111110011001110110101000100010101111001010000100011221212111121222222212221121212211211221112122212211111111212221122122111111111", "positions_angstrom": [[10.152, 2.976, 10.443], [0.514, 7.755, 8.237], [7.578, 5.099, 6.276], [5.448, 2.96, 7.63], [9.238, 2.434, 12.922], [6.96, 9.418, 6.058], [9.426, 7.755, 11.654], [9.133, 3.407, 11.605], [2.767, 0.262, 9.921], [1.35, 4.02, 5.691], [0.808, 9.0, 13.089], [0.034, 3.964, 6.676], [1.49, 1.327, 9.667], [3.345, 9.392, 13.776], [3.249, 5.728, 5.922], [6.077, 6.374, 8.529], [7.47, 6.648, 5.702], [9.85, 6.022, 9.916], [10.457, 1.397, 10.074], [3.808, 7.034, 6.686], [6.315, 2.608, 11.739], [10.269, 0.615, 11.496], [5.039, 7.69, 5.857], [9.743, 8.571, 13.025], [1.002, 6.092, 12.046], [4.436, 10.009, 10.069], [5.771, 1.651, 10.571], [4.914, 5.017, 10.89], [6.71, 7.757, 7.963], [0.316, 5.029, 7.867], [5.345, 0.627, 9.423], [9.472, 3.621, 16.555], [4.504, 6.445, 8.06], [2.979, 3.756, 7.763], [8.847, 9.982, 13.166], [0.043, 0.856, 14.45], [9.186, 4.949, 12.156], [4.164, 3.02, 8.587], [9.967, 6.232, 11.498], [8.472, 0.439, 18.008], [4.05, 3.232, 5.439], [1.991, 6.178, 9.664], [5.555, 2.891, 6.024], [9.8, 0.889, 13.033], [9.461, 0.794, 8.87], [3.743, 1.508, 8.995], [9.966, 0.881, 7.34], [2.491, 0.061, 11.543], [0.534, 10.145, 7.028], [2.902, 4.169, 6.171], [2.411, 9.718, 8.767], [5.957, 6.025, 10.135], [6.595, 4.036, 5.511], [6.378, 1.856, 13.127], [0.008, 2.388, 7.064], [7.663, 3.167, 11.041], [5.572, 4.068, 12.043], [3.685, 5.721, 11.642], [2.674, 8.04, 11.518], [0.559, 6.25, 8.878], [9.084, 4.483, 6.11], [2.353, 9.272, 12.532], [1.488, 8.949, 7.681], [4.376, 3.916, 9.871], [8.576, 0.774, 6.53], [6.12, 1.372, 5.848], [6.996, 5.216, 7.811], [7.029, 0.372, 6.784], [2.343, 6.511, 11.21], [2.605, 8.134, 6.795], [6.599, 0.377, 8.409], [6.583, 7.89, 6.338], [8.552, 7.656, 15.925], [0.352, 9.081, 19.265], [6.582, 5.714, 23.553], [1.663, 0.466, 21.747], [6.945, 2.239, 18.31], [2.774, 9.213, 22.029], [5.596, 9.311, 19.711], [9.44, 3.965, 21.549], [3.096, 5.708, 19.914], [4.346, 4.071, 19.413], [8.34, 9.201, 19.891], [9.741, 3.966, 19.512], [4.14, 2.216, 23.517], [1.877, 2.172, 18.263], [0.188, 0.463, 23.134], [4.193, 0.467, 21.553], [9.389, 2.216, 23.508], [2.777, 2.216, 22.038], [8.024, 5.714, 22.025], [9.387, 5.719, 23.504], [6.584, 9.209, 23.554], [8.253, 2.353, 19.851], [1.331, 2.214, 23.561], [5.439, 0.461, 23.138], [4.191, 3.963, 21.554], [6.023, 7.592, 17.986], [3.195, 0.753, 17.806], [6.91, 3.962, 21.746], [4.304, 7.518, 19.381], [5.437, 7.461, 23.131], [0.475, 0.706, 17.483], [5.438, 3.962, 23.139], [8.026, 2.213, 22.031], [0.287, 5.696, 19.154], [5.969, 3.959, 17.757], [1.66, 3.964, 21.748], [8.492, 4.088, 17.837], [5.927, 0.512, 17.816], [9.438, 7.463, 21.542], [6.91, 0.463, 21.744], [10.21, 8.907, 16.132], [9.205, 7.472, 14.06], [6.998, 9.32, 18.31], [0.185, 3.964, 23.137], [9.536, 0.283, 16.193], [2.774, 5.716, 22.031], [1.33, 5.717, 23.555], [9.442, 0.468, 21.546], [7.59, 9.395, 16.008], [4.188, 7.462, 21.547], [6.583, 2.21, 23.557], [4.361, 0.428, 19.451], [3.064, 3.752, 17.829], [5.508, 2.256, 19.653], [9.885, 0.305, 19.467], [3.296, 7.495, 17.687], [0.339, 2.174, 19.674], [0.346, 3.415, 17.408], [3.001, 2.208, 19.947], [0.185, 7.464, 23.129], [7.155, 6.222, 16.058], [1.657, 7.464, 21.737], [4.14, 9.212, 23.504], [8.024, 9.213, 22.023], [6.995, 5.782, 18.171], [3.126, 9.258, 19.925], [6.908, 7.463, 21.736], [1.332, 9.211, 23.554], [9.823, 7.425, 19.552], [9.389, 9.215, 23.499], [4.139, 5.717, 23.509], [5.544, 5.724, 19.552], [8.286, 5.652, 19.883], [5.938, 9.925, 13.756], [8.646, 2.291, 16.056], [7.215, 4.328, 14.429], [2.348, 9.383, 16.355], [9.616, 4.799, 15.507], [8.647, 7.372, 17.926], [1.746, 5.701, 16.932]]}, "structure_after_r2SCAN": {"cell_angstrom": [10.5, 10.5, 29.0], "elements": "O O Si O O O O Si Si O O Si O O O Si O O Si Si Si O O Si O O O Si O O Si Si O O O O O Si Si O O O Si Si O O Si O O Si O O O O O O O O O Si O Si Si O O O O Si Si O O Si Hf O O O Hf Hf O O O Hf O Hf O Hf Hf O O Hf Hf O O O O Hf O O O O Hf Hf O Hf Hf O O O O O O O O O Hf Hf Hf Hf O O O O O Hf O O Hf O O O O Hf O O O Hf Hf O O O Hf O O O O Ra O Ra Ra O O Ra", "tags": "10001011101011000110110111110011001110110101000100010101111001010000100011221212111121222222212221121212211211221112122212211111111212221122122111111111", "positions_angstrom": [[10.155, 3.011, 10.417], [0.514, 7.755, 8.237], [7.578, 5.099, 6.276], [5.448, 2.96, 7.63], [9.262, 2.504, 12.927], [6.96, 9.418, 6.058], [9.454, 7.755, 11.757], [9.132, 3.43, 11.594], [2.771, 0.258, 9.93], [1.35, 4.02, 5.691], [0.822, 9.07, 13.106], [0.034, 3.964, 6.676], [1.484, 1.328, 9.638], [3.413, 9.43, 13.758], [3.249, 5.728, 5.922], [6.077, 6.374, 8.529], [7.47, 6.648, 5.702], [9.86, 6.078, 9.93], [10.46, 1.421, 10.086], [3.808, 7.034, 6.686], [6.353, 2.63, 11.8], [10.28, 0.68, 11.515], [5.039, 7.69, 5.857], [9.746, 8.658, 13.095], [1.032, 6.06, 12.032], [4.436, 10.011, 10.05], [5.772, 1.661, 10.624], [4.944, 5.009, 10.899], [6.71, 7.757, 7.963], [0.316, 5.029, 7.867], [5.363, 0.643, 9.471], [9.732, 3.994, 16.825], [4.504, 6.445, 8.06], [2.979, 3.756, 7.763], [8.824, 10.054, 13.122], [0.0, 0.923, 14.49], [9.182, 4.976, 12.145], [4.164, 3.02, 8.587], [9.992, 6.253, 11.525], [8.672, 0.788, 18.235], [4.05, 3.232, 5.439], [1.996, 6.191, 9.646], [5.555, 2.891, 6.024], [9.785, 0.942, 13.065], [9.461, 0.794, 8.87], [3.743, 1.508, 8.995], [9.966, 0.881, 7.34], [2.47, 0.077, 11.53], [0.534, 10.145, 7.028], [2.902, 4.169, 6.171], [2.411, 9.718, 8.767], [5.972, 6.034, 10.126], [6.595, 4.036, 5.511], [6.464, 1.911, 13.195], [0.008, 2.388, 7.064], [7.674, 3.156, 11.015], [5.609, 4.096, 12.059], [3.703, 5.743, 11.6], [2.635, 8.061, 11.523], [0.559, 6.25, 8.878], [9.084, 4.483, 6.11], [2.378, 9.304, 12.561], [1.488, 8.949, 7.681], [4.408, 3.926, 9.852], [8.576, 0.774, 6.53], [6.12, 1.372, 5.848], [6.996, 5.216, 7.811], [7.029, 0.372, 6.784], [2.353, 6.532, 11.198], [2.605, 8.134, 6.795], [6.599, 0.377, 8.409], [6.583, 7.89, 6.338], [8.77, 7.938, 16.17], [0.524, 9.473, 19.544], [6.789, 6.08, 23.825], [1.87, 0.832, 22.019], [7.131, 2.584, 18.632], [2.981, 9.578, 22.301], [5.8, 9.657, 19.968], [9.647, 4.33, 21.821], [3.302, 6.066, 20.159], [4.544, 4.424, 19.674], [8.531, 9.569, 20.163], [9.971, 4.337, 19.786], [4.347, 2.582, 23.789], [2.1, 2.512, 18.514], [0.394, 0.828, 23.406], [4.4, 0.832, 21.825], [9.595, 2.581, 23.78], [2.984, 2.581, 22.31], [8.231, 6.079, 22.297], [9.594, 6.084, 23.776], [6.79, 9.574, 23.826], [8.48, 2.681, 20.131], [1.538, 2.58, 23.833], [5.646, 0.826, 23.41], [4.397, 4.328, 21.826], [6.24, 7.936, 18.237], [3.403, 1.095, 18.047], [7.116, 4.327, 22.018], [4.502, 7.874, 19.62], [5.644, 7.826, 23.404], [0.674, 1.068, 17.637], [5.645, 4.327, 23.411], [8.233, 2.578, 22.303], [0.482, 6.067, 19.448], [6.188, 4.279, 18.039], [1.867, 4.329, 22.02], [8.72, 4.4, 18.099], [6.132, 0.869, 18.11], [9.644, 7.828, 21.814], [7.117, 0.828, 22.016], [10.412, 9.175, 16.339], [9.176, 7.681, 14.216], [7.203, 9.657, 18.582], [0.392, 4.329, 23.409], [9.706, 0.578, 16.422], [2.981, 6.081, 22.303], [1.537, 6.082, 23.827], [9.649, 0.833, 21.818], [7.812, 9.694, 16.239], [4.395, 7.827, 21.819], [6.79, 2.576, 23.83], [4.542, 0.766, 19.71], [3.301, 4.072, 18.088], [5.712, 2.607, 19.968], [10.062, 0.692, 19.732], [3.535, 7.927, 17.927], [0.548, 2.521, 19.924], [0.594, 3.793, 17.683], [3.197, 2.551, 20.21], [0.392, 7.829, 23.401], [7.374, 6.482, 16.313], [1.864, 7.83, 22.009], [4.347, 9.577, 23.776], [8.231, 9.578, 22.295], [7.208, 6.12, 18.416], [3.329, 9.628, 20.2], [7.115, 7.828, 22.008], [1.539, 9.576, 23.826], [10.012, 7.797, 19.821], [9.596, 9.58, 23.771], [4.345, 6.082, 23.781], [5.745, 6.075, 19.783], [8.49, 6.008, 20.147], [6.035, 10.054, 14.129], [8.986, 2.664, 16.221], [7.527, 4.557, 14.631], [2.508, 9.763, 16.516], [9.876, 5.211, 15.809], [8.838, 7.734, 18.188], [1.98, 6.072, 17.211]]}, "run_times": ["melt and quench of 2 cells with the learned potential PET-MAD, 64 runs (152 atoms): 1,861 to 4,522 s each on 4 vCPUs (AMD EPYC, Intel Xeon).", "r²SCAN relaxation, 128 runs (152 atoms): 225 to 1,373 s each on 16 vCPUs (AMD EPYC, Intel Xeon).", "HSE06 single point, 4 runs (152 atoms): 377 to 443 s each on 16 vCPUs (AMD EPYC)."]}